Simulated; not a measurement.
{"formula": "La2ScNi3Ge4", "space_group": "P-4m2", "property": "orbital make-up of the electronic states", "method": {"name": "r²SCAN, with Löwdin's projections of the states", "program": "our DFT code", "known_error": "In our tests on 61 crystals, our DFT code and VASP agreed within 0.05 eV on a centre and 1 point on a share nine times in ten, but another choice of orbitals often changes a share by 10 to 60% of itself, and typically moves a centre by 0.1 eV, or by 0.3 for an early metal's d and 0.7 for a metal's p."}, "notes": ["Our DFT code projects the states on free atoms' orbitals, made orthogonal by Löwdin's method, and our own script averages over energy, so counts and shares are approximate.", "A shell's centre is the mean energy of the middle 80% of its filled states, over all its element's atoms, and its marks are the means around their 10% and 90% points. Its count includes its share of the bonds, so a formally empty shell has one too.", "Energies are from the Fermi level, and states are counted down to −12 eV, or −17 for La 5d, Sc 3d, Ge 4s and Ge 4p. A shell may have gaps between its marks, so its centre is a mean and needn't be a level. Weight in a distant band can pull a mark far out, and the centre too.", "Densities of states are of both spins, and are converged to about 5%, except beside narrow peaks and in dips. Those at the Fermi level are averaged over about 0.1 eV, so beside a steep edge they take in its tail.", "The rest of the states lies in shells that aren't named, such as most elements' outer s, or in no orbital, as between the atoms. Most metals' empty p shells aren't projected on, so their neighbours' counts and shares take in part of that weight.", "The d shells of La and Sc are wide enough to take in part of the neighbours' states, so their weight in the filled states and at the Fermi level can be too high.", "The f shell of La is empty in the free atom, so its count is mixed in from other states, and its weight in the filled states and at the Fermi level depends much on the projection."], "values": {"filled_shells": {"La 5d": {"electrons_per_atom": 2.2, "centre_eV": -2.63, "lower_mark_eV": -8.1, "upper_mark_eV": -0.5}, "La 4f": {"electrons_per_atom": 0.2, "centre_eV": -1.57, "lower_mark_eV": -5.0, "upper_mark_eV": -0.2}, "Sc 3d": {"electrons_per_atom": 1.8, "centre_eV": -1.72, "lower_mark_eV": -5.8, "upper_mark_eV": -0.3}, "Ni 3d": {"electrons_per_atom": 8.9, "centre_eV": -1.86, "lower_mark_eV": -3.1, "upper_mark_eV": -0.8}, "Ge 4s": {"electrons_per_atom": 1.4, "centre_eV": -8.59, "lower_mark_eV": -10.5, "upper_mark_eV": -4.9}, "Ge 4p": {"electrons_per_atom": 3.1, "centre_eV": -2.73, "lower_mark_eV": -6.3, "upper_mark_eV": -0.7}}, "states_at_the_fermi_level_per_eV_per_atom": 0.5, "mean_states_per_eV_per_atom_in_ranges_from_the_fermi_level": {"−1.5 to 0 eV": 1.0, "−0.3 to 0 eV": 0.52, "0 to 0.3 eV": 0.5, "0 to 1.5 eV": 0.47}, "shares_at_the_fermi_level_percent": {"Ni 3d": 36, "Ge 4p": 25, "La 5d": 15, "Sc 3d": 13, "La 4f": 3, "Ge 4s": 3, "the rest": 5}, "states_at_the_fermi_level_per_eV_per_atom_of_its_element": {"La 5d": 0.39, "La 4f": 0.079, "Sc 3d": 0.64, "Ni 3d": 0.6, "Ge 4s": 0.038, "Ge 4p": 0.31}}, "structure": {"cell": {"a": 4.194, "c": 10.58}, "sites": [["La", "2g", 0, 0.5, 0.269], ["Sc", "1a", 0, 0, 0], ["Ni", "1b", 0.5, 0.5, 0], ["Ni", "2g", 0, 0.5, 0.6119], ["Ge", "1c", 0.5, 0.5, 0.5], ["Ge", "1d", 0, 0, 0.5], ["Ge", "2g", 0, 0.5, 0.8435]], "relaxed_in": "r²SCAN", "starting_structure": "a calculated one from the Alexandria database"}, "ground_state": {"method": "r²SCAN", "program": "our DFT code", "energy_above_hull_meV_per_atom": 87, "magnetic_order": "none"}, "notes_on_the_results": {"notes": ["Within 1.5 eV of the Fermi level the density of states, per eV and atom and averaged over about 0.1 eV, is highest (1.74) at the lower end of that range. Within 1.5 eV of the Fermi level it is lowest (0.22) at +0.80 eV."]}, "run_times": {"this_property": ["Our DFT code, r²SCAN single point with density of states (10 atoms, 324 k-points, 1,792-point k-mesh for the density of states): 25 s on 16 vCPUs (AMD EPYC)."]}}